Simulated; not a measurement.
{"formula": "VO2", "space_group": "C2/m", "property": "electric field gradients and quadrupole couplings", "method": {"name": "r²SCAN+U (U = 1 eV on V)", "program": "dft", "known_error": "In our tests on 74 crystals, none a known magnet or with a U, 83 quadrupole couplings lay typically 10% from the measured ones, but small ones can be far off, and in four salts with nearly degenerate d orbitals Fe's Mössbauer splittings were mostly 1.6 to 3 times too large."}, "notes": ["The gradients are for atoms at rest. Vzz is the tensor's principal value of largest size. A coupling is the size of eQVzz/h, for the isotope's tabulated quadrupole moment Q (Stone, IAEA, INDC(NDS)-0833, 2021). A site's number counts its element's sites in the structure's order.", "The gradients are those of the magnetic state, whose order, uneven filling of the orbitals or slight distortion can give a site a gradient or an asymmetry that the structure's symmetry forbids. Where it makes a site's atoms differ, the largest is given. An NQR line leaves out the hyperfine field of that order, which would split it.", "The remaining notes are on the crystal's structure and ground state.", "A crystal with this formula and space group has been made, but this one began from another, predicted structure, and needn't have the same arrangement of atoms.", "r²SCAN+U can choose the wrong magnetic order, or give one to a crystal that really has none.", "A U can give moments to a compound with one d electron that really has none, as it does the metal SrVO₃, and VO₂, whose ions really pair."], "caution": "Some of these results are doubtful; see the notes after them.", "values": {"sites": {"V1": {"Vzz_1e21_V_per_m2": 12.2, "asymmetry": 0.08, "Vzz_axis": "at 48° to its shortest bond (to O)", "isotope": "51V", "quadrupole_coupling_size_MHz": 15.4, "highest_NQR_line_MHz": 3.3}, "V2": {"Vzz_1e21_V_per_m2": -2.9, "asymmetry": 0.2, "Vzz_axis": "at 27° to its shortest bond (to O)", "isotope": "51V", "quadrupole_coupling_size_MHz": 3.64, "highest_NQR_line_MHz": 0.777}, "V3": {"Vzz_1e21_V_per_m2": -5.3, "asymmetry": 0.97, "Vzz_axis": "at 85° to its shortest bond (to O)", "isotope": "51V", "quadrupole_coupling_size_MHz": 6.67, "highest_NQR_line_MHz": 1.29}, "O1": {"Vzz_1e21_V_per_m2": -2.01, "asymmetry": 0.61, "isotope": "17O", "quadrupole_coupling_size_MHz": 1.24, "highest_NQR_line_MHz": 0.351}, "O2": {"Vzz_1e21_V_per_m2": -2.24, "asymmetry": 0.62, "isotope": "17O", "quadrupole_coupling_size_MHz": 1.39, "highest_NQR_line_MHz": 0.391}, "O3": {"Vzz_1e21_V_per_m2": -1.95, "asymmetry": 0.65, "isotope": "17O", "quadrupole_coupling_size_MHz": 1.21, "highest_NQR_line_MHz": 0.338}, "O4": {"Vzz_1e21_V_per_m2": 3.14, "asymmetry": 0.6, "isotope": "17O", "quadrupole_coupling_size_MHz": 1.94, "highest_NQR_line_MHz": 0.549}}}, "structure": {"cell": {"a": 8.987, "b": 8.183, "c": 5.556, "beta": 93.97}, "sites": [["V", "2a", 0, 0, 0], ["V", "2d", 0, 0.5, 0.5], ["V", "8j", 0.2363, 0.1865, 0.2478], ["O", "4i", 0.1134, 0, 0.3063], ["O", "4i", 0.3839, 0, 0.2159], ["O", "8j", 0.1412, 0.1681, 0.9363], ["O", "8j", 0.1409, 0.3299, 0.4118]], "relaxed_in": "r²SCAN+U (U = 1 eV on V)", "starting_structure": "a calculated one from the Alexandria database"}, "ground_state": {"method": "r²SCAN+U", "program": "dft", "energy_above_hull_meV_per_atom": 74, "magnetic_order": "ferromagnetic"}, "notes_on_the_results": {"notes": ["By Löwdin's projections, V1's d orbitals hold 3.12 electrons, and dxy + dx²−y² − (dxz + dyz)/2 − dz² is +0.63, with z along the axis of Vzz; V2's d orbitals hold 3.11 electrons, and dxy + dx²−y² − (dxz + dyz)/2 − dz² is +0.27, with z along the axis of Vzz; V3's d orbitals hold 3.18 electrons, and dxy + dx²−y² − (dxz + dyz)/2 − dz² is −0.30, with z along the axis of Vzz. These counts move charge from anions to cations, so they compare only between sites with like neighbours, and to about 0.03 electron. A positive imbalance makes Vzz more positive, but uneven p orbitals, which aren't counted, often outweigh it.", "Where the asymmetry is near 1, Vzz's sign and axis say little.", "The remaining notes are on the crystal's structure and ground state.", "The crystal lies 74 meV per atom above another structure of this formula, one from our own calculations in space group P2_1/c.", "Another structure of this formula, a measured one (COD 3000344) in space group P2_1/c, lies 66 meV per atom below the crystal.", "The electrons with a U may settle in several states, and this is the lowest that a search found in this cell."]}, "run_times": {"this_property": ["r²SCAN+U single point with electric field gradients (18 atoms, 180 k-points, spin-polarised): 27 s on 16 vCPUs (AMD EPYC).", "r²SCAN+U single point (18 atoms, 180 k-points, spin-polarised): 35 s on 16 vCPUs (AMD EPYC).", "Together these used 17 vCPU-minutes."]}}